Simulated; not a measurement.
{"formula": "Rh2O3", "space_group": "Pbcn", "property": "point defect", "of": {"defect": "S on O's site", "site": ["O", "8d", 0.1512, 0.1062, 0.3872]}, "method": {"name": "HSE06 supercell at one k-point, with the atoms held where r²SCAN left them after a search in PBEsol, and corrected for its size", "program": "VASP 6.6.1, with our DFT code for the band gap and the permittivities, and pydefect 0.10.1 for the correction"}, "notes": ["VASP then ran HSE06 on one of the defect's structures and on the perfect cell, with the atoms held. Those are the states that were stable in r²SCAN or might become so, and the hybrid hasn't tested any other charge. The valence-band top is the perfect cell's highest level, moved by r²SCAN's step from its k-point to the true top, and the gap of 2.5 eV is HSE06's by our DFT code.", "An electron that might trap itself beside it wasn't sought. Only the nearest neighbours are listed, so longer bonds may be left out.", "In such a compound of Rh, HSE06's gap may be too wide as well as too narrow, and the levels' depths err with it.", "The remaining notes are on the crystal's structure and ground state.", "The measured crystal that matches it was made under high pressure, and may be only metastable at normal pressure."], "caution": "The crystal's structure or ground state is in some doubt; see the notes after the results.", "structure": {"cell": {"a": 7.265, "b": 5.183, "c": 5.389}, "sites": [["Rh", "8d", 0.1063, 0.2497, 0.0308], ["O", "4c", 0, 0.5511, 0.25], ["O", "8d", 0.1512, 0.1062, 0.3872]], "relaxed_in": "r²SCAN", "starting_structure": "a measured one from the Crystallography Open Database"}, "values": {"host_band_gap_eV": 2.54, "stable_charges": [0], "transition_levels": []}, "ground_state": {"method": "r²SCAN", "program": "our DFT code", "energy_above_hull_meV_per_atom": 0, "magnetic_order": "none"}, "notes_on_the_results": {"notes": ["Charges from +2 to −2 were calculated, in a supercell of 80 atoms whose images lie 10.4 Å apart. There, at one mean-value k-point, away from Γ, VASP relaxed 16 defect structures with PBEsol, and then, with r²SCAN, the best at each charge that the defect held. A relaxation stops, often at its first step in the second functional, once it is predicted to gain under 4 meV more in the first or 8 meV in the second, and that gain is counted. One that runs out of steps may have up to 50 meV left. The size correction (after Kumagai and Oba) uses a static permittivity of 15.7 to 18.1 by axis. Of two sites it is on the one that is lowest at a charge of 0, by 0.37 eV in PBEsol. Its other charges were started only there, and on another site its levels may differ.", "The defect is neutral at every Fermi level, with no level found in the gap. No positive state was found to be stable in the gap. No negative state was found to be stable in the gap.", "Counting from the valence-band top, the study from r²SCAN's energies, in the same gap, has no level in the gap.", "At a charge of 0, it has 4 Rh at 2.13 to 2.17 Å, where O had 4 Rh at 2.03 to 2.09 Å.", "The remaining notes are on the crystal's structure and ground state.", "In our tests on compounds of Rh, Ir, Pd, Pt or Au with oxygen or a halogen, so narrow a gap in r²SCAN was typically 45 to 65% narrower than HSE06's, which may itself be too wide."], "on_the_method": {"known_error": "This sort of defect wasn't checked systematically, but donors' levels deeper than 0.1 eV were 0.3 eV from measured ones on average, and anion vacancies' 0.5 eV."}}, "run_times": {"this_property": ["Our DFT code, r²SCAN single point (20 atoms, 54 k-points): 7 s on 4 vCPUs (AMD EPYC).", "Our DFT code, HSE06 single point with band energies (20 atoms, 90 k-points, bands at 4 k-points): 3.0 min on 16 vCPUs (AMD EPYC).", "Our DFT code, r²SCAN single point with band energies (20 atoms, 96 k-points, bands at 4 k-points): 13 s on 4 vCPUs (AMD EPYC).", "Our DFT code, r²SCAN DFPT Γ-point phonons, permittivity and Born charges with their ground state (20 atoms, 120 k-points, further k-points of its own for the field's response): 73 s on 16 vCPUs (AMD EPYC).", "pydefect, finite-size charge corrections, 12 runs: 2 s each on 4 vCPUs (AMD EPYC), summing to 24 s.", "Its runs, timed or not, include those on the perfect crystal, and the semilocal search for the defect's structures."]}}